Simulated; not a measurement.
{"formula": "VNiPd", "space_group": "C2/m", "property": "magnetic moments under pressure", "method": {"name": "r²SCAN, from cells of slightly less and more volume with the shape and atoms relaxed, at 0 K", "program": "dft", "known_error": "In our tests of r²SCAN on three strongly magnetic metals, the net moment's fall with pressure was within 12% of the measured one in two of them, but three times too small in YFe₂, and in 29 crystals whose d ln m/d ln V was 1 or more, another meta-GGA found no magnetic order in half, and typically differed by a factor of two in the rest."}, "notes": ["The remaining notes are on the crystal's structure and ground state.", "r²SCAN can give a metal moments that are too large, or that the real one lacks, and can choose the wrong order."], "structure": {"cell": {"a": 8.442, "b": 3.572, "c": 5.4, "beta": 109.79}, "sites": [["V", "4i", 0.0044, 0, 0.2689], ["Ni", "4i", 0.3414, 0, 0.4289], ["Pd", "4i", 0.3313, 0, 0.9021]], "relaxed_in": "r²SCAN", "starting_structure": "a calculated one from the Alexandria database"}, "values": {"log_moment_slope_with_log_volume": 7.19, "hydrostatic_bulk_modulus_GPa": 192}, "ground_state": {"method": "r²SCAN", "program": "dft", "energy_above_hull_meV_per_atom": 50, "magnetic_order": "antiferromagnetic"}, "notes_on_the_results": {"notes": ["With 2% less and more volume (steps of 0.02 in ln V), and the shape and atoms relaxed, in the same magnetic order, the pressure changes by +4.04 and −3.65 GPa, which is a bulk modulus of 192 GPa. Each 1% of volume changes a by 0.38%, b by −0.03% and c by 0.66%, and the angles too.", "The integral of the spin density's size, which is 0.33 μB per atom, changes by −14.75% when squeezed and by +14.00% when stretched, so d ln m/d ln V is 7.19."]}, "run_times": {"this_property": ["r²SCAN relaxation in a fixed cell, 9 runs (12 atoms, 616 k-points, spin-polarised): from 52 s (2 steps) to 3.8 min (3 steps) on 16 vCPUs (Intel Xeon), summing to 22 min."]}}